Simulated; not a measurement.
{"formula": "CoScTe", "space_group": "F-43m", "property": "band gap under pressure", "method": {"name": "r²SCAN, from cells of slightly less and more volume with the shape and atoms relaxed, at 0 K", "program": "dft", "known_error": "In our tests of r²SCAN on nine mostly stiff crystals without moments, the gap's dE/d ln V was on average 1.0 eV from the measured one and its dE/dP 7 meV per GPa, though a soft crystal's error per GPa can be many times that."}, "notes": ["The slopes leave out spin–orbit coupling, which can change them.", "The remaining notes are on the crystal's structure and ground state.", "r²SCAN puts the magnetic metals Cr, Fe and Co too low in energy beside many of their compounds, so this crystal's energy above the hull may be too high."], "caution": "The crystal's structure or ground state is in some doubt; see the notes after the results.", "structure": {"cell": {"a": 6.019}, "sites": [["Co", "4a", 0, 0, 0], ["Sc", "4c", 0.25, 0.25, 0.25], ["Te", "4d", 0.75, 0.75, 0.75]], "relaxed_in": "r²SCAN", "starting_structure": "a calculated one from the Materials Project"}, "values": {"gap_slope_with_pressure_meV_per_GPa": 10.3, "gap_slope_with_log_volume_eV": -1.25, "least_direct_gap_slope_with_log_volume_eV": -2.69, "hydrostatic_bulk_modulus_GPa": 121}, "ground_state": {"method": "r²SCAN", "program": "dft", "energy_above_hull_meV_per_atom": 148, "band_gap_eV": 1.05, "band_gap_with_spin_orbit_eV": 1.02, "magnetic_order": "none"}, "notes_on_the_results": {"notes": ["With 2% less and more volume (steps of 0.02 in ln V), and the shape and atoms relaxed, the pressure changes by +2.52 and −2.30 GPa, which is a bulk modulus of 121 GPa.", "The r²SCAN gap changes by +25 meV when squeezed and by −25 meV when stretched, so dE/d ln V is −1.25 eV and dE/dP is 10.3 meV per GPa.", "The least direct gap changes by +54 meV when squeezed and by −54 meV when stretched, so its dE/d ln V is −2.69 eV and its dE/dP is 22.3 meV per GPa.", "The remaining notes are on the crystal's structure and ground state.", "Without spin–orbit coupling, a narrow gap in r²SCAN of a compound of Sb, Te, Hg or Tl can be too wide as well as too narrow."]}, "run_times": {"this_property": ["r²SCAN relaxation in a fixed cell, 3 runs (3 atoms, 9×9×9 k-mesh, 1 step): 8 s each on 4 vCPUs (Intel Xeon), summing to 24 s.", "r²SCAN single point with band energies, 3 runs (3 atoms, 6×6×6 k-mesh, bands at 35 k-points): 6 s each on 4 vCPUs (Intel Xeon), summing to 18 s.", "Together these used 2.8 vCPU-minutes."]}}